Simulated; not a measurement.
{"material": "amorphous SiO₂/largely crystalline HfO₂ with an oxide layer of 75% Sr and 25% Nd", "family": "dipole layers between amorphous silica and largely crystalline hafnia", "design": {"dopant": "Nd", "codopant": "Sr", "share": 75}, "added_cations_1e14_per_cm2": {"Nd": 1.81, "Sr": 5.44}, "method": "Learned potentials made this structure. NEP89 quenched the two films, and PET-MAD relaxed them, and then, with every mass set to 25 u, melted the middle of the stack at 5000 K, held it at 3200 K for 4.5 ps, cooled it to 1400 K in 9 ps and then to 100 K, and relaxed it. r²SCAN in our DFT code at 500 eV (PAW, Γ point, dipole correction) then relaxed it for up to 12 steps, towards 0.12 eV/Å. Atoms tagged 0 stayed where the potentials put them, and those tagged 2 moved as one body. The undoped stacks' and crystalline oxides' values were calculated beforehand in our DFT code, with the same PAW files. A threshold shift is the vacuum step of a blank, which is the same stack with a layer of HfO₂, less this stack's. The learned potential is poor for open 4f shells, so it melted La in place of Nd, and only the DFT relaxation tells the two apart. There Nd is trivalent, with its 4f electrons held in the core, so their levels are left out of the gap.", "check_against_measurements": "This method missed its check: for six elements, differences between mean shifts were 0.32 V off, where 0.25 was allowed and predicting no change gives 0.44. That supports a large change's direction, and not its size. The other quantities are unchecked. No measured shift was compared for Nd. Measured with Sr alone, in other stacks: the most negative of five caps of unknown dose (Kirsch et al., Applied Physics Letters, 2008), whose shifts were 0.25 to 0.6 V in size (Sivasubramani et al., VLSI Symposium 2007).", "limits": "There is no silicon channel, gate metal or fixed charge, and the layer was put at the interface by hand. The potentials have no explicit long-range electrostatics. PET-MAD's energies favour large dipoles more than r²SCAN's do, so it probably exaggerates differences between layers. The slab's free faces can set its gap. The melt's height is fixed by an assumed volume for each oxide, which the added thickness mostly repeats.", "note": "This is one small glass. Its step scatters from glass to glass by 0.6 to 1.2 V, depending on the layer, so only the mean of many is a prediction. A state's shares are as our DFT code divides it among the atoms, and another division would give other shares.", "caution": "Some of these results are doubtful; see the notes after them.", "zero_of_the_shifts": "The blank only adds HfO₂ to HfO₂, which should shift nothing, yet its vacuum step lies 0.26 ± 0.05 V from that of the stack with no layer, for an unknown cause. So the zero of these shifts is unsure by about that much, and those from the blank were mostly more negative than the measured ones.", "threshold_shift_of_all_cells_V": {"mean": -0.955, "standard_error": 0.083, "cells": 128, "mean_from_the_stack_with_no_layer": -0.69}, "r2SCAN": {"vacuum_step_hafnia_less_silica_eV": -0.821, "slab_gap_eV": 4.049, "highest_filled_state_shares": {"Si": 0.03, "O": 0.94, "Hf": 0.01, "Nd": 0.0, "Sr": 0.02}, "lowest_empty_state_shares": {"Si": 0.0, "O": 0.39, "Hf": 0.61, "Nd": 0.0, "Sr": 0.0}, "threshold_shift_V": -1.111, "largest_force_left_eV_per_angstrom": 0.132, "dopants": {"Nd": {"effective_coordination_number": 5.59, "oxygen_bond_angstrom": 2.428, "share_of_its_oxygens_on_Si": 0.58, "share_of_its_oxygens_on_Hf": 0.58}, "Sr": {"effective_coordination_number": 5.19, "oxygen_bond_angstrom": 2.515, "share_of_its_oxygens_on_Si": 0.77, "share_of_its_oxygens_on_Hf": 0.42}}, "Si_O_Si_bridges": 40, "oxygens_on_one_Si": 17, "O_O_bonds": 0}, "structure_from_the_learned_potentials": {"cell_angstrom": [10.5, 10.5, 29.0], "elements": "Si O O O O Si Si O O O Si O Si O O Si Si O Si Si O O O O O O O Si O O Si O O O O O O O Si O Si Si O O Si O Si O O O O Si O O O O Si O O O Si O O Si O O Si O O Si Si Si O Hf Hf O O O O O O O O Hf O Hf O O O O O Hf O Hf O Hf O O O O O Hf Hf O O Hf Hf O O O O O Hf Hf O O O O Hf Hf O O O O Hf Hf O O O O Hf Hf O O Hf Hf O Hf Hf O O O Hf O O O O O Nd Sr Sr O O Sr Sr Sr O Sr O O Nd", "tags": "00000101101101110010101010110010110000110110010101101101111000011010010022122212111111222121212112212111221211122211112212211211122222211221221111111111111111111", "positions_angstrom": [[2.89, 8.423, 5.753], [7.888, 6.806, 6.101], [8.286, 2.009, 7.08], [9.665, 8.575, 5.605], [4.387, 8.602, 5.178], [8.887, 1.081, 12.551], [6.776, 9.222, 8.635], [4.483, 3.605, 9.789], [9.865, 0.144, 13.41], [8.072, 8.752, 7.771], [4.86, 8.581, 14.964], [4.685, 6.652, 11.21], [1.938, 3.24, 6.82], [6.956, 10.314, 9.766], [9.135, 6.34, 13.387], [9.599, 5.743, 9.797], [1.843, 8.073, 8.294], [3.144, 2.26, 6.34], [7.989, 5.938, 12.349], [1.388, 6.0, 6.295], [6.107, 1.864, 10.575], [4.971, 0.527, 5.588], [10.251, 7.243, 10.185], [1.742, 9.541, 5.396], [6.182, 2.59, 14.189], [8.966, 5.626, 8.29], [8.433, 5.448, 10.871], [7.539, 3.424, 14.002], [0.643, 9.047, 7.753], [0.4, 2.81, 6.516], [0.15, 1.045, 10.14], [2.182, 4.626, 6.057], [1.259, 8.186, 12.32], [8.077, 4.063, 15.386], [7.006, 9.18, 5.343], [5.868, 2.868, 6.032], [1.496, 6.551, 7.826], [10.315, 5.756, 5.997], [0.808, 8.358, 10.817], [6.283, 7.82, 9.461], [8.16, 8.385, 6.176], [6.143, 0.299, 11.332], [7.492, 0.266, 12.336], [10.125, 0.452, 6.125], [8.85, 5.644, 6.666], [1.35, 2.113, 10.53], [0.329, 9.528, 6.215], [2.155, 8.091, 9.846], [4.987, 1.571, 8.092], [9.415, 1.452, 11.06], [3.164, 2.097, 14.046], [9.874, 1.693, 7.097], [0.53, 9.98, 10.513], [5.46, 9.259, 11.473], [2.157, 7.042, 5.318], [7.051, 4.723, 13.023], [5.845, 7.747, 11.071], [2.451, 4.614, 10.927], [7.114, 7.309, 12.074], [5.635, 9.435, 7.508], [4.702, 1.822, 6.499], [6.578, 3.609, 8.394], [3.113, 8.473, 7.37], [2.583, 3.451, 14.844], [8.672, 2.533, 13.277], [1.97, 3.516, 8.405], [1.525, 3.697, 10.006], [10.328, 1.296, 8.582], [8.047, 4.34, 6.202], [5.563, 2.605, 9.234], [7.188, 3.207, 6.924], [5.518, 9.542, 5.894], [3.367, 2.239, 21.995], [10.366, 0.768, 23.388], [1.714, 7.603, 18.14], [6.862, 2.238, 21.999], [5.111, 4.726, 23.764], [5.117, 7.167, 23.815], [5.092, 8.836, 20.163], [5.118, 9.975, 23.761], [5.08, 7.809, 16.394], [3.64, 9.676, 14.733], [6.55, 3.559, 18.055], [3.472, 10.166, 19.692], [3.024, 1.344, 18.782], [10.294, 4.861, 19.708], [10.363, 4.766, 21.808], [10.361, 7.49, 22.002], [10.372, 10.017, 21.803], [6.848, 8.891, 18.147], [1.619, 9.972, 23.759], [5.077, 7.603, 18.446], [3.364, 4.767, 21.809], [3.385, 5.047, 19.675], [10.364, 2.241, 22.001], [6.81, 4.866, 19.577], [1.612, 9.214, 20.076], [3.364, 7.487, 22.005], [8.612, 4.726, 23.763], [1.597, 3.616, 20.084], [6.869, 7.486, 21.996], [1.597, 2.656, 18.124], [8.405, 7.606, 17.98], [8.6, 7.213, 16.1], [1.618, 1.914, 23.811], [3.367, 0.768, 23.386], [4.959, 0.928, 14.574], [8.61, 7.17, 23.822], [5.053, 1.524, 16.503], [8.582, 3.682, 20.14], [6.612, 6.256, 17.922], [3.37, 10.012, 21.804], [6.865, 6.02, 23.392], [8.613, 3.356, 22.29], [5.062, 3.603, 20.163], [8.751, 6.079, 19.249], [3.363, 8.929, 18.157], [10.469, 3.997, 17.904], [6.863, 0.77, 23.39], [8.614, 8.606, 22.287], [5.155, 6.118, 19.953], [1.612, 4.722, 23.763], [8.618, 9.979, 23.755], [10.261, 8.62, 18.177], [4.883, 2.363, 18.277], [1.614, 8.603, 22.287], [8.596, 8.798, 20.192], [8.452, 0.718, 19.285], [3.43, 3.791, 18.106], [5.112, 1.919, 23.817], [5.114, 3.358, 22.29], [5.117, 8.604, 22.288], [1.608, 7.165, 23.817], [6.865, 10.016, 21.806], [10.36, 6.018, 23.393], [6.946, 10.091, 19.75], [1.105, 6.839, 16.491], [1.615, 3.356, 22.287], [3.362, 6.018, 23.395], [0.357, 1.112, 18.434], [8.612, 1.919, 23.817], [6.866, 4.764, 21.808], [10.213, 10.084, 19.582], [4.84, 7.233, 14.058], [3.45, 6.412, 18.135], [0.099, 4.483, 9.901], [4.976, 0.868, 12.475], [1.487, 4.394, 14.087], [10.217, 5.434, 15.396], [3.994, 5.744, 9.194], [4.608, 3.268, 12.167], [1.39, 6.205, 19.587], [5.369, 0.801, 19.483], [8.296, 8.717, 14.036], [8.631, 2.422, 17.63], [1.837, 0.001, 13.244], [3.902, 4.443, 14.935], [2.821, 6.297, 12.899], [6.104, 9.665, 14.752], [1.836, 2.836, 16.159], [5.723, 5.554, 15.698]]}, "structure_after_r2SCAN": {"cell_angstrom": [10.5, 10.5, 29.0], "elements": "Si O O O O Si Si O O O Si O Si O O Si Si O Si Si O O O O O O O Si O O Si O O O O O O O Si O Si Si O O Si O Si O O O O Si O O O O Si O O O Si O O Si O O Si O O Si Si Si O Hf Hf O O O O O O O O Hf O Hf O O O O O Hf O Hf O Hf O O O O O Hf Hf O O Hf Hf O O O O O Hf Hf O O O O Hf Hf O O O O Hf Hf O O O O Hf Hf O O Hf Hf O Hf Hf O O O Hf O O O O O Nd Sr Sr O O Sr Sr Sr O Sr O O Nd", "tags": "00000101101101110010101010110010110000110110010101101101111000011010010022122212111111222121212112212111221211122211112212211211122222211221221111111111111111111", "positions_angstrom": [[2.89, 8.423, 5.753], [7.888, 6.806, 6.101], [8.286, 2.009, 7.08], [9.665, 8.575, 5.605], [4.387, 8.602, 5.178], [8.69, 1.176, 12.518], [6.776, 9.222, 8.635], [4.427, 3.628, 9.686], [9.612, 0.258, 13.443], [8.072, 8.752, 7.771], [4.579, 8.761, 14.714], [4.586, 6.692, 11.093], [1.938, 3.24, 6.82], [6.907, 10.342, 9.744], [8.91, 6.35, 13.335], [9.563, 5.757, 9.794], [1.843, 8.073, 8.294], [3.144, 2.26, 6.34], [7.822, 5.977, 12.241], [1.388, 6.0, 6.295], [6.087, 1.924, 10.544], [4.971, 0.527, 5.588], [10.172, 7.272, 10.153], [1.742, 9.541, 5.396], [5.938, 2.663, 14.071], [8.966, 5.626, 8.29], [8.362, 5.444, 10.817], [7.256, 3.536, 13.842], [0.643, 9.047, 7.753], [0.4, 2.81, 6.516], [0.074, 1.096, 10.149], [2.182, 4.626, 6.057], [1.092, 8.259, 12.304], [7.744, 4.244, 15.206], [7.006, 9.18, 5.343], [5.868, 2.868, 6.032], [1.496, 6.551, 7.826], [10.315, 5.756, 5.997], [0.704, 8.403, 10.788], [6.238, 7.834, 9.412], [8.16, 8.385, 6.176], [5.996, 0.363, 11.273], [7.313, 0.335, 12.304], [10.125, 0.452, 6.125], [8.85, 5.644, 6.666], [1.278, 2.156, 10.55], [0.329, 9.528, 6.215], [2.081, 8.125, 9.858], [4.987, 1.571, 8.092], [9.319, 1.497, 11.049], [2.828, 2.295, 13.875], [9.874, 1.693, 7.097], [0.442, 10.032, 10.512], [5.332, 9.315, 11.38], [2.157, 7.042, 5.318], [6.791, 4.792, 12.824], [5.729, 7.804, 10.993], [2.446, 4.65, 10.872], [7.026, 7.373, 11.934], [5.635, 9.435, 7.508], [4.702, 1.822, 6.499], [6.578, 3.609, 8.394], [3.113, 8.473, 7.37], [2.26, 3.712, 14.57], [8.437, 2.657, 13.175], [1.97, 3.516, 8.405], [1.494, 3.726, 9.992], [10.328, 1.296, 8.582], [8.047, 4.34, 6.202], [5.54, 2.631, 9.208], [7.188, 3.207, 6.924], [5.518, 9.542, 5.894], [2.477, 2.615, 21.621], [9.476, 1.145, 23.014], [0.841, 7.994, 17.821], [5.972, 2.614, 21.626], [4.222, 5.102, 23.391], [4.228, 7.543, 23.442], [4.202, 9.198, 19.792], [4.228, 10.352, 23.388], [4.31, 7.923, 16.077], [3.361, 9.809, 14.368], [5.71, 3.991, 17.65], [2.614, 10.521, 19.307], [2.215, 1.675, 18.331], [9.447, 5.203, 19.338], [9.474, 5.142, 21.434], [9.471, 7.866, 21.629], [9.482, 10.394, 21.43], [5.968, 9.209, 17.801], [0.729, 10.349, 23.385], [4.193, 7.92, 18.106], [2.474, 5.143, 21.436], [2.495, 5.419, 19.324], [9.474, 2.617, 21.628], [5.95, 5.215, 19.257], [0.738, 9.563, 19.685], [2.475, 7.864, 21.632], [7.722, 5.102, 23.39], [0.729, 3.946, 19.714], [5.979, 7.862, 21.623], [0.8, 2.995, 17.757], [7.545, 7.932, 17.674], [7.591, 7.319, 15.84], [0.729, 2.29, 23.438], [2.477, 1.144, 23.013], [4.617, 1.086, 14.416], [7.721, 7.546, 23.449], [4.506, 1.748, 16.307], [7.719, 4.018, 19.753], [5.8, 6.608, 17.713], [2.481, 10.388, 21.431], [5.975, 6.396, 23.018], [7.723, 3.732, 21.916], [4.238, 3.951, 19.802], [7.936, 6.446, 18.97], [2.508, 9.302, 17.758], [9.71, 4.365, 17.496], [5.974, 1.147, 23.017], [7.724, 8.982, 21.914], [4.259, 6.468, 19.624], [0.722, 5.098, 23.39], [7.729, 10.355, 23.382], [9.371, 9.004, 17.792], [4.08, 2.734, 17.961], [0.724, 8.98, 21.914], [7.716, 9.161, 19.826], [7.576, 1.047, 18.893], [2.604, 4.15, 17.795], [4.222, 2.295, 23.444], [4.224, 3.734, 21.916], [4.228, 8.98, 21.915], [0.718, 7.541, 23.444], [5.975, 10.392, 21.433], [9.47, 6.394, 23.02], [6.058, 10.439, 19.369], [0.265, 7.216, 16.166], [0.726, 3.732, 21.914], [2.472, 6.394, 23.021], [-0.486, 1.488, 18.09], [7.723, 2.295, 23.443], [5.976, 5.14, 21.435], [9.328, 10.448, 19.213], [4.897, 7.468, 13.79], [2.525, 6.795, 17.846], [0.073, 4.51, 9.899], [4.765, 0.963, 12.324], [1.237, 4.692, 13.75], [9.979, 5.381, 15.171], [3.994, 5.76, 9.085], [4.429, 3.401, 12.051], [0.486, 6.568, 19.253], [4.493, 1.184, 19.205], [7.962, 8.793, 13.886], [7.8, 2.78, 17.31], [1.509, 0.143, 13.116], [3.618, 4.646, 14.716], [2.736, 6.469, 12.777], [5.798, 9.88, 14.749], [1.231, 3.241, 15.795], [5.553, 5.861, 15.504]]}, "notes_on_the_results": {"known_limit": "Where our DFT code holds a lanthanide's 4f shell in the core, it uses pslibrary's PAW files with an added f projector. That projector was set by agreement with VASP, so a repeat in VASP isn't wholly independent. "}, "run_times": ["melt and quench of 2 cells with the learned potential PET-MAD, 64 runs (161 atoms): 1,930 to 5,712 s each on 4 vCPUs (AMD EPYC, Intel Xeon).", "r²SCAN relaxation in our DFT code, 128 runs (161 atoms): 146 to 1,354 s each on 16 vCPUs (AMD EPYC, Intel Xeon).", "HSE06 single point in our DFT code, 4 runs (161 atoms): 535 to 1,103 s each on 16 vCPUs (AMD EPYC, Intel Xeon)."]}